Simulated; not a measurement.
{"formula": "LaSc2Pt2", "space_group": "I4/mmm", "property": "relaxed structure and formation energy", "method": {"name": "r²SCAN", "program": "dft", "known_error": "On alloys and other crystals with few anions or none in our tests, it missed measured formation enthalpies by 0.05 eV per atom and volumes by 1.5% on average. Its competing phases and elements may have used any of our builds. Put on one zero, their energies agreed within 0.13 meV per atom in nine of ten, but about one magnetic run in fifty ended in another state."}, "notes": ["A learned potential took the relaxation's first steps, and DFT finished it. No distortion of lower symmetry was looked for, except any that an order of spins or orbitals brings, so the crystal may be unstable against one.", "The values with spin–orbit coupling rest on a further run, with no atom moved and the spins started along c. All the others leave it out.", "The hull is built from a list of measured and predicted phases of these elements, in the same method. Most of those were relaxed by a learned potential and then loosely by DFT, which in a few left the potential's cell as it was.", "In our tests the cohesive energies of 22 transition metals missed by 0.4 eV per atom on average, and a compound carries its elements' errors in proportion.", "The states at the Fermi level are averaged over about 0.1 eV.", "The formation energy is relative to double hcp La, hcp Sc (ferromagnetic in r²SCAN, unlike the real metal; the moments lower that metal by about 40 meV per Sc atom) and fcc Pt.", "Our list of phases has no other structure of this formula, so none was compared."], "caution": "Some of these results are doubtful; see the notes after them.", "structure": {"cell": {"a": 4.438, "c": 11.609}, "sites": [["La", "2a", 0, 0, 0], ["Sc", "4d", 0, 0.5, 0.25], ["Pt", "4e", 0, 0, 0.383]], "relaxed_in": "r²SCAN", "before_relaxation": {"source": "a calculated one from the Alexandria database", "space_group": "I4/mmm", "cell": {"a": 4.444, "c": 11.68}, "sites": [["La", "2a", 0, 0, 0], ["Sc", "4d", 0, 0.5, 0.25], ["Pt", "4e", 0, 0, 0.3832]]}}, "values": {"formation_energy_eV_per_atom": -1.097, "energy_above_hull_meV_per_atom": 41, "cohesive_energy_eV_per_atom": 5.77, "band_gap_eV": 0.0, "states_at_fermi_level_per_eV_per_atom": 1.26, "unenhanced_sommerfeld_coefficient_mJ_per_K2_per_mol_of_atoms": 2.96, "density_g_per_cm3": 8.99, "volume_Å3_per_atom": 22.87, "magnetic_order": "ferromagnetic", "kind_of_order_is_decided_in_this_method": false, "formation_energy_with_spin_orbit_eV_per_atom": -1.092, "band_gap_with_spin_orbit_eV": 0.0, "states_at_fermi_level_with_spin_orbit_per_eV_per_atom": 1.49, "dimensions_of_bonding": 3, "is_polar": false, "nearest_neighbours_Å": {"Sc–Pt": 2.7, "La–Pt": 3.42}, "neighbours": {"La": "8 Pt at 3.42 Å and 8 Sc at 3.65 Å", "Sc": "4 Pt at 2.70 Å, 4 Sc at 3.14 Å and 4 La at 3.65 Å [distorted cuboctahedron]", "Pt": "4 Sc at 2.70 Å, 1 Pt at 2.72 Å and 4 La at 3.42 Å"}, "lowest_mixture_of_other_formulas": [{"formula": "La2Sc3Pt4", "space_group": "P2_1/c", "share_of_atoms": 0.6, "formation_energy_eV_per_atom": -1.219, "structure_is_from": "Alexandria"}, {"formula": "Sc2Pt", "space_group": "Pnma", "share_of_atoms": 0.2, "formation_energy_eV_per_atom": -1.047, "structure_is_from": "the Materials Project"}, {"formula": "LaScPt", "space_group": "P4/nmm", "share_of_atoms": 0.2, "formation_energy_eV_per_atom": -0.986, "structure_is_from": "Alexandria"}], "energy_above_that_mixture_meV_per_atom": 41}, "notes_on_the_results": {"notes": ["The magnetic order is undecided, since the lowest states are too close to rank with confidence. DFT often gives a metal weak moments that the real one lacks, so this one's may not be real.", "Spin–orbit coupling's change in the states at the Fermi level is so large that it may come from a sharp peak in the density of states, and is then unreliable.", "Spin–orbit coupling takes its largest spin moment from 0.17 to 0.05 μB."]}, "run_times": {"relaxation_and_ground_state": ["The learned potential PET-MAD, first guess at the structure, which DFT may not use (5 atoms): 12 s on 4 vCPUs (AMD EPYC).", "r²SCAN single point, 10 runs (5 atoms): from 6 s (256 k-points, light settings) to 26 s (864 k-points, spin-polarised) on 4 vCPUs (AMD EPYC), summing to 2.0 min.", "r²SCAN relaxation (5 atoms, 400 k-points, spin-polarised, 8 steps): 29 s on 16 vCPUs (AMD EPYC).", "r²SCAN single point with band energies (5 atoms, 864 k-points, bands at 184 k-points, spin-polarised): 13 s on 16 vCPUs (AMD EPYC).", "r²SCAN single point with density of states (5 atoms, 147 k-points, 1,176-point k-mesh for the density of states, spin-polarised): 18 s on 4 vCPUs (AMD EPYC).", "r²SCAN+SOC single point with density of states (5 atoms, 147 k-points, 1,176-point k-mesh for the density of states): 15 s on 16 vCPUs (AMD EPYC).", "Together these used 25 vCPU-minutes."]}}